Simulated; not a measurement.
{"formula": "C6H2KN3O7", "space_group": "P2_1/m", "property": "orbital make-up of the electronic states", "method": {"name": "r²SCAN+rVV10, with Löwdin's projections of the states", "program": "our DFT code", "known_error": "In our tests on 61 crystals, our DFT code and VASP agreed within 0.05 eV on a centre and 1 point on a share nine times in ten, but another choice of orbitals often changes a share by 10 to 60% of itself, and typically moves a centre by 0.1 eV, or by 0.3 for an early metal's d and 0.7 for a metal's p."}, "notes": ["Our DFT code projects the states on free atoms' orbitals, made orthogonal by Löwdin's method, and our own script averages over energy, so counts and shares are approximate.", "A shell's centre is the mean energy of the middle 80% of its filled states, over all its element's atoms, and its marks are the means around their 10% and 90% points. Its count includes its share of the bonds, so a formally empty shell has one too.", "What a shell has below the lowest energy that is counted, as in the 2s bands of N, O and F, is left out, so its count can be short.", "Energies are from the valence-band top, and states are counted down to −12 eV, or −17 for K 3p. A shell may have gaps between its marks, so its centre is a mean and needn't be a level. Weight in a distant band can pull a mark far out, and the centre too.", "The shares of the highest filled and the lowest empty state are means over any states that are degenerate with them. Those within 0.3 eV can differ, since a flatter band nearby can outweigh that state.", "The rest of the states lies in shells that aren't named, such as most elements' outer s, or in no orbital, as between the atoms. Most metals' empty p shells aren't projected on, so their neighbours' counts and shares take in part of that weight.", "The remaining notes are on the crystal's structure and ground state.", "The gap in r²SCAN+rVV10 is typically 20 to 30% too narrow, by our tests."], "structure": {"cell": {"a": 4.271, "b": 10.503, "c": 9.555, "beta": 100.42}, "sites": [["K", "2e", 0.0406, 0.25, 0.3589], ["C", "2e", 0.2482, 0.25, 0.9032], ["C", "2e", 0.5651, 0.25, 0.6635], ["C", "4f", 0.3314, 0.1342, 0.8488], ["C", "4f", 0.4911, 0.1342, 0.7365], ["O", "2e", 0.661, 0.25, 0.5491], ["O", "4f", 0.0049, 0.1468, 0.0662], ["O", "4f", 0.2099, 0.5073, 0.3854], ["O", "4f", 0.4549, 0.5841, 0.7266], ["N", "2e", 0.0769, 0.25, 0.0187], ["N", "4f", 0.4177, 0.512, 0.3117], ["H", "4f", 0.2728, 0.0452, 0.895]], "relaxed_in": "r²SCAN+rVV10", "starting_structure": "a measured one from the Crystallography Open Database"}, "values": {"filled_shells": {"K 3p": {"electrons_per_atom": 6.0, "centre_eV": -11.42, "lower_mark_eV": -11.5, "upper_mark_eV": -11.2}, "C 2p": {"electrons_per_atom": 2.4, "centre_eV": -5.2, "lower_mark_eV": -8.9, "upper_mark_eV": -1.1}, "O 2p": {"electrons_per_atom": 4.4, "centre_eV": -3.55, "lower_mark_eV": -8.3, "upper_mark_eV": -1.0}, "N 2p": {"electrons_per_atom": 1.8, "centre_eV": -7.92, "lower_mark_eV": -8.7, "upper_mark_eV": -6.6}, "H 1s": {"electrons_per_atom": 0.6, "centre_eV": -6.12, "lower_mark_eV": -8.6, "upper_mark_eV": -4.6}}, "shares_within_0.3_eV_of_the_valence_band_top_percent": {"O 2p": 62, "C 2p": 34, "N 2p": 1, "H 1s": 1, "the rest": 2}, "shares_within_0.3_eV_of_the_conduction_band_bottom_percent": {"O 2p": 41, "C 2p": 32, "N 2p": 24, "the rest": 3}, "shares_of_the_highest_filled_state_percent": {"C 2p": 56, "O 2p": 41, "N 2p": 2, "the rest": 1}, "shares_of_the_lowest_empty_state_percent": {"O 2p": 45, "N 2p": 30, "C 2p": 22, "the rest": 4}}, "ground_state": {"method": "r²SCAN+rVV10", "program": "our DFT code", "energy_above_hull_meV_per_atom": 652, "magnetic_order": "none"}, "notes_on_the_results": {"notes": ["The highest energy at which K 3p holds most of the states is −11.30 eV, and the next band begins 1.50 eV above that.", "The remaining notes are on the crystal's structure and ground state.", "Its volume ends 7% smaller and its cell's c ends 7% shorter than in the measured structure from which it began."]}, "run_times": {"this_property": ["Our DFT code, r²SCAN+rVV10 single point with density of states (38 atoms, 54 k-points, 468-point k-mesh for the density of states): 75 s on 16 vCPUs (AMD EPYC)."]}}